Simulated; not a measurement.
{"formula": "KAu(SO4)2", "space_group": "C2/c", "property": "infrared spectrum", "method": {"name": "r²SCAN, from the harmonic vibrations at Γ and the Born charges", "program": "dft", "known_error": "In our tests of r²SCAN on 200 measured infrared and Raman lines of 41 crystals, half of the frequencies were within 1.6% and nine in ten within 7%, soft ones worst, but no intensity was compared with a measurement."}, "notes": ["By symmetry, the optical modes are 16Ag + 17Bg, seen in Raman spectra alone; and 18Au + 18Bu, seen in infrared spectra alone.", "Only a few kinds of bond are examined in naming a mode's motion, so it may also stretch others.", "The lines are at their harmonic, transverse frequencies. Stability away from Γ wasn't calculated. Intensities are areas, averaged over directions and for a mole of the formula as it's written. A relative one has the largest as 100, and is null where symmetry forbids the line. Brackets give the direction of the field that is absorbed. Only the main shares of the kinetic energy are given.", "The values leave out spin–orbit coupling.", "The remaining notes are on the crystal's structure and ground state.", "In our tests on compounds of Rh, Ir, Pd, Pt or Au with oxygen or a halogen, the gap in r²SCAN was typically 30 to 50% narrower than HSE06's, which may itself be too wide."], "values": {"infrared_active_lines": 36, "strongest_line_cm-1": 810, "its_intensity_km_per_mol": 3017, "total_intensity_km_per_mol": 6874, "highest_polar_longitudinal_frequency_cm-1": 1349, "lines": [{"frequency_cm-1": 49, "symmetry": "Bu (⊥ b)", "relative_intensity": 0, "raman_active": false, "kinetic_energy": "Au 73%, O 26%"}, {"frequency_cm-1": 79, "symmetry": "Bu (⊥ b)", "relative_intensity": 0, "raman_active": false, "kinetic_energy": "O 56%, K 23%"}, {"frequency_cm-1": 80, "symmetry": "Au (∥ b)", "relative_intensity": 0, "raman_active": false, "kinetic_energy": "Au 62%, O 30%"}, {"frequency_cm-1": 81, "symmetry": "Ag", "relative_intensity": null, "raman_active": true, "kinetic_energy": "O 40%, K 38%, S 21%", "motion": "shifts SO₄ groups"}, {"frequency_cm-1": 85, "symmetry": "Bg", "relative_intensity": null, "raman_active": true, "kinetic_energy": "K 53%, O 38%"}, {"frequency_cm-1": 100, "symmetry": "Au (∥ b)", "relative_intensity": 0, "raman_active": false, "kinetic_energy": "K 53%, Au 25%, O 19%"}, {"frequency_cm-1": 101, "symmetry": "Bg", "relative_intensity": null, "raman_active": true, "kinetic_energy": "O 63%, S 31%", "motion": "shifts SO₄ groups"}, {"frequency_cm-1": 102, "symmetry": "Bu (⊥ b)", "relative_intensity": 1, "raman_active": false, "kinetic_energy": "K 84%"}, {"frequency_cm-1": 109, "symmetry": "Bg", "relative_intensity": null, "raman_active": true, "kinetic_energy": "K 48%, O 45%"}, {"frequency_cm-1": 117, "symmetry": "Ag", "relative_intensity": null, "raman_active": true, "kinetic_energy": "K 52%, O 38%"}, {"frequency_cm-1": 124, "symmetry": "Bu (⊥ b)", "relative_intensity": 1, "raman_active": false, "kinetic_energy": "K 65%, O 24%"}, {"frequency_cm-1": 128, "symmetry": "Bg", "relative_intensity": null, "raman_active": true, "kinetic_energy": "K 72%, O 23%"}, {"frequency_cm-1": 131, "symmetry": "Au (∥ b)", "relative_intensity": 2, "raman_active": false, "kinetic_energy": "O 45%, K 34%"}, {"frequency_cm-1": 136, "symmetry": "Ag", "relative_intensity": null, "raman_active": true, "kinetic_energy": "O 75%, S 16%"}, {"frequency_cm-1": 139, "symmetry": "Au (∥ b)", "relative_intensity": 0, "raman_active": false, "kinetic_energy": "Au 64%, O 22%"}, {"frequency_cm-1": 146, "symmetry": "Bg", "relative_intensity": null, "raman_active": true, "kinetic_energy": "O 69%, S 18%"}, {"frequency_cm-1": 153, "symmetry": "Bu (⊥ b)", "relative_intensity": 0, "raman_active": false, "kinetic_energy": "O 70%, S 22%", "motion": "shifts SO₄ groups"}, {"frequency_cm-1": 158, "symmetry": "Ag", "relative_intensity": null, "raman_active": true, "kinetic_energy": "O 90%", "motion": "turns SO₄ groups"}, {"frequency_cm-1": 161, "symmetry": "Au (∥ b)", "relative_intensity": 0, "raman_active": false, "kinetic_energy": "O 79%"}, {"frequency_cm-1": 171, "symmetry": "Bg", "relative_intensity": null, "raman_active": true, "kinetic_energy": "O 88%", "motion": "turns SO₄ groups"}, {"frequency_cm-1": 182, "symmetry": "Ag", "relative_intensity": null, "raman_active": true, "kinetic_energy": "O 83%, S 17%"}, {"frequency_cm-1": 184, "symmetry": "Bu (⊥ b)", "relative_intensity": 3, "raman_active": false, "kinetic_energy": "O 54%, Au 33%"}, {"frequency_cm-1": 194, "symmetry": "Au (∥ b)", "relative_intensity": 0, "raman_active": false, "kinetic_energy": "O 57%, Au 32%"}, {"frequency_cm-1": 206, "symmetry": "Bu (⊥ b)", "relative_intensity": 0, "raman_active": false, "kinetic_energy": "O 84%", "motion": "turns SO₄ groups"}, {"frequency_cm-1": 244, "symmetry": "Au (∥ b)", "relative_intensity": 0, "raman_active": false, "kinetic_energy": "O 79%", "motion": "turns SO₄ groups"}, {"frequency_cm-1": 265, "symmetry": "Ag", "relative_intensity": null, "raman_active": true, "kinetic_energy": "O 90%"}, {"frequency_cm-1": 276, "symmetry": "Bg", "relative_intensity": null, "raman_active": true, "kinetic_energy": "O 88%"}, {"frequency_cm-1": 289, "symmetry": "Au (∥ b)", "relative_intensity": 0, "raman_active": false, "kinetic_energy": "O 78%"}, {"frequency_cm-1": 298, "symmetry": "Bg", "relative_intensity": null, "raman_active": true, "kinetic_energy": "O 85%", "motion": "turns SO₄ groups"}, {"frequency_cm-1": 303, "symmetry": "Bu (⊥ b)", "relative_intensity": 7, "raman_active": false, "kinetic_energy": "O 68%, Au 25%"}, {"frequency_cm-1": 304, "symmetry": "Ag", "relative_intensity": null, "raman_active": true, "kinetic_energy": "O 81%, S 19%"}, {"frequency_cm-1": 334, "symmetry": "Au (∥ b)", "relative_intensity": 0, "raman_active": false, "kinetic_energy": "O 74%"}, {"frequency_cm-1": 353, "symmetry": "Bu (⊥ b)", "relative_intensity": 2, "raman_active": false, "kinetic_energy": "O 58%, Au 25%, S 16%"}, {"frequency_cm-1": 384, "symmetry": "Bg", "relative_intensity": null, "raman_active": true, "kinetic_energy": "O 96%", "motion": "bends SO₄ groups"}, {"frequency_cm-1": 399, "symmetry": "Ag", "relative_intensity": null, "raman_active": true, "kinetic_energy": "O 98%", "motion": "bends SO₄ groups"}, {"frequency_cm-1": 406, "symmetry": "Bu (⊥ b)", "relative_intensity": 0, "raman_active": false, "kinetic_energy": "O 97%", "motion": "bends SO₄ groups"}, {"frequency_cm-1": 409, "symmetry": "Au (∥ b)", "relative_intensity": 0, "raman_active": false, "kinetic_energy": "O 93%", "motion": "bends SO₄ groups"}, {"frequency_cm-1": 523, "symmetry": "Bg", "relative_intensity": null, "raman_active": true, "kinetic_energy": "O 88%", "motion": "bends SO₄ groups"}, {"frequency_cm-1": 527, "symmetry": "Bu (⊥ b)", "relative_intensity": 7, "raman_active": false, "kinetic_energy": "O 79%, S 19%", "motion": "bends SO₄ groups"}, {"frequency_cm-1": 528, "symmetry": "Ag", "relative_intensity": null, "raman_active": true, "kinetic_energy": "O 93%", "motion": "bends SO₄ groups"}, {"frequency_cm-1": 534, "symmetry": "Au (∥ b)", "relative_intensity": 1, "raman_active": false, "kinetic_energy": "O 81%, S 18%", "motion": "bends SO₄ groups"}, {"frequency_cm-1": 556, "symmetry": "Bg", "relative_intensity": null, "raman_active": true, "kinetic_energy": "O 82%, S 18%", "motion": "bends SO₄ groups"}, {"frequency_cm-1": 559, "symmetry": "Ag", "relative_intensity": null, "raman_active": true, "kinetic_energy": "O 74%, S 26%", "motion": "bends SO₄ groups"}, {"frequency_cm-1": 566, "symmetry": "Bu (⊥ b)", "relative_intensity": 12, "raman_active": false, "kinetic_energy": "O 67%, S 32%", "motion": "bends SO₄ groups"}, {"frequency_cm-1": 573, "symmetry": "Au (∥ b)", "relative_intensity": 0, "raman_active": false, "kinetic_energy": "O 73%, S 26%", "motion": "bends SO₄ groups"}, {"frequency_cm-1": 610, "symmetry": "Ag", "relative_intensity": null, "raman_active": true, "kinetic_energy": "O 79%, S 21%", "motion": "bends SO₄ groups"}, {"frequency_cm-1": 617, "symmetry": "Bg", "relative_intensity": null, "raman_active": true, "kinetic_energy": "O 81%, S 19%", "motion": "bends SO₄ groups"}, {"frequency_cm-1": 644, "symmetry": "Bu (⊥ b)", "relative_intensity": 1, "raman_active": false, "kinetic_energy": "O 82%", "motion": "bends SO₄ groups"}, {"frequency_cm-1": 656, "symmetry": "Au (∥ b)", "relative_intensity": 2, "raman_active": false, "kinetic_energy": "O 82%", "motion": "bends SO₄ groups"}, {"frequency_cm-1": 656, "symmetry": "Bg", "relative_intensity": null, "raman_active": true, "kinetic_energy": "O 84%, S 16%", "motion": "bends SO₄ groups"}, {"frequency_cm-1": 660, "symmetry": "Ag", "relative_intensity": null, "raman_active": true, "kinetic_energy": "O 84%, S 16%", "motion": "bends SO₄ groups"}, {"frequency_cm-1": 687, "symmetry": "Bu (⊥ b)", "relative_intensity": 4, "raman_active": false, "kinetic_energy": "O 83%", "motion": "bends SO₄ groups"}, {"frequency_cm-1": 688, "symmetry": "Au (∥ b)", "relative_intensity": 2, "raman_active": false, "kinetic_energy": "O 83%", "motion": "bends SO₄ groups"}, {"frequency_cm-1": 810, "symmetry": "Bu (⊥ b)", "relative_intensity": 100, "raman_active": false, "kinetic_energy": "O 67%, S 33%", "motion": "stretches S–O antisymmetrically"}, {"frequency_cm-1": 817, "symmetry": "Au (∥ b)", "relative_intensity": 1, "raman_active": false, "kinetic_energy": "O 65%, S 35%", "motion": "stretches S–O antisymmetrically"}, {"frequency_cm-1": 874, "symmetry": "Ag", "relative_intensity": null, "raman_active": true, "kinetic_energy": "O 71%, S 29%", "motion": "stretches S–O antisymmetrically"}, {"frequency_cm-1": 878, "symmetry": "Bu (⊥ b)", "relative_intensity": 21, "raman_active": false, "kinetic_energy": "O 86%", "motion": "stretches S–O"}, {"frequency_cm-1": 891, "symmetry": "Au (∥ b)", "relative_intensity": 1, "raman_active": false, "kinetic_energy": "O 84%, S 16%", "motion": "stretches S–O"}, {"frequency_cm-1": 893, "symmetry": "Ag", "relative_intensity": null, "raman_active": true, "kinetic_energy": "O 82%, S 18%", "motion": "stretches S–O"}, {"frequency_cm-1": 897, "symmetry": "Bg", "relative_intensity": null, "raman_active": true, "kinetic_energy": "O 89%", "motion": "stretches S–O"}, {"frequency_cm-1": 944, "symmetry": "Bg", "relative_intensity": null, "raman_active": true, "kinetic_energy": "O 57%, S 43%", "motion": "stretches S–O antisymmetrically"}, {"frequency_cm-1": 1149, "symmetry": "Bu (⊥ b)", "relative_intensity": 23, "raman_active": false, "kinetic_energy": "O 74%, S 26%", "motion": "stretches S–O"}, {"frequency_cm-1": 1160, "symmetry": "Au (∥ b)", "relative_intensity": 7, "raman_active": false, "kinetic_energy": "O 73%, S 27%", "motion": "stretches S–O antisymmetrically"}, {"frequency_cm-1": 1168, "symmetry": "Bg", "relative_intensity": null, "raman_active": true, "kinetic_energy": "O 71%, S 29%", "motion": "stretches S–O antisymmetrically"}, {"frequency_cm-1": 1180, "symmetry": "Ag", "relative_intensity": null, "raman_active": true, "kinetic_energy": "O 70%, S 30%", "motion": "stretches S–O antisymmetrically"}, {"frequency_cm-1": 1325, "symmetry": "Bu (⊥ b)", "relative_intensity": 13, "raman_active": false, "kinetic_energy": "O 55%, S 45%", "motion": "stretches S–O antisymmetrically"}, {"frequency_cm-1": 1326, "symmetry": "Au (∥ b)", "relative_intensity": 14, "raman_active": false, "kinetic_energy": "O 55%, S 45%", "motion": "stretches S–O antisymmetrically"}, {"frequency_cm-1": 1329, "symmetry": "Ag", "relative_intensity": null, "raman_active": true, "kinetic_energy": "O 55%, S 45%", "motion": "stretches S–O antisymmetrically"}, {"frequency_cm-1": 1332, "symmetry": "Bg", "relative_intensity": null, "raman_active": true, "kinetic_energy": "O 55%, S 45%", "motion": "stretches S–O antisymmetrically"}]}, "structure": {"cell": {"a": 11.157, "b": 7.267, "c": 9.462, "beta": 118.41}, "sites": [["K", "4e", 0, 0.4759, 0.25], ["Au", "4a", 0, 0, 0], ["S", "8f", 0.199, 0.0174, 0.861], ["O", "8f", 0.1142, 0.112, 0.2171], ["O", "8f", 0.1479, 0.2017, 0.8207], ["O", "8f", 0.1581, 0.4881, 0.5844], ["O", "8f", 0.1731, 0.064, 0.495]], "relaxed_in": "r²SCAN", "starting_structure": "a measured one from the Crystallography Open Database"}, "ground_state": {"method": "r²SCAN", "program": "dft", "energy_above_hull_meV_per_atom": 0, "magnetic_order": "none"}, "notes_on_the_results": {"notes": ["The Born charges, as means over directions and each element's atoms, are 1.35 for K, 2.23 for Au, 3.62 for S and −1.35 for O. A line's dipole needn't follow from the mean Born charges, since their principal values run from 0.70 to 3.50 for Au, from 2.26 to 5.24 for S and from −3.05 to −0.47 for O."]}, "run_times": {"this_property": ["r²SCAN DFPT Γ-point phonons, permittivity and Born charges with their ground state (24 atoms, 48 k-points, further k-points of its own for the field's response): 2.0 min on 16 vCPUs (Intel Xeon)."]}}